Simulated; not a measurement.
{"formula": "Sr3CaAu4", "space_group": "Im-3m", "property": "optical response and colour of a metal", "method": {"name": "r²SCAN", "program": "dft", "known_error": "In our tests on 21 metals, its reflectance near 633 nm missed the measured one by 4 percentage points in the median, but by 19 to 28 in copper, TiN and AuAl₂, and in an earlier test by 38 in VN."}, "notes": ["The spectrum is that of independent particles, without local fields or spin–orbit coupling. The free electrons' damping isn't calculated, but taken as 0.1 eV. The transitions between bands are smeared by 0.1 eV, and their lifetimes, which would smooth peaks and dips, are left out.", "A reflectance is a flat surface's at normal incidence, and the colour is that of its mirror reflection in daylight. They and ε are means over polarisations. The film is free-standing and has that mean ε, and the sunlight is AM1.5G. The sphere is far smaller than the wavelength, and a value for a range is a mean over photon energy. The dip is the lowest clear local minimum from 390 to 750 nm, and its place is only rough.", "r²SCAN puts the filled d bands of Au too high, so any transitions from them begin too low, in a true metal by some tenths of an eV.", "The lowest plasmon is taken as the first energy at which ε₁ rises through zero with an ε₂ under 2, or under 5 if that zero is sharp. The strongest peak of energy loss can lie far higher. Over 8 eV ε₁ often grazes zero, so the plasmon can be many eV wide, and another zero could have counted. Its energy hasn't been tested against measurement."], "values": {"unscreened_plasma_energy_of_free_electrons_eV": 5.87, "lowest_plasmon_eV": 10.6, "interband_onset_eV": null, "reflectance_percent": {"450 nm": 24, "550 nm": 42, "633 nm": 59, "650 nm": 60}, "permittivity_at_633_nm": {"ε1": -4.6, "ε2": 4.6}, "dip_in_reflectance": {"wavelength_nm": 480, "reflectance_percent": 20}, "interband_ε2": {"0.5 eV": 13, "0.75 eV": 5.6, "1 eV": 4.6, "1.25 eV": 4.5, "1.5 eV": 4.5, "2 eV": 4.0, "3 eV": 8.4, "5 eV": 5.2}, "plasmonic_quality_−ε1/ε2_at_633_nm": 0.99, "colour_CIELAB": {"L*": 71, "a*": 14, "b*": 24, "C*": 28}, "sunlight_absorbed_by_an_opaque_piece_percent": 36, "daylight_through_a_10_nm_film_percent": 67, "absorption_of_a_small_sphere_in_water_um2_per_um3": {"400 to 700 nm": 36, "700 to 1350 nm": 8.6}, "mean_interband_ε2_from_800_to_2500_nm": 5.4}, "structure": {"cell": {"a": 7.521}, "sites": [["Sr", "6b", 0, 0.5, 0.5], ["Ca", "2a", 0, 0, 0], ["Au", "8c", 0.25, 0.25, 0.25]], "relaxed_in": "r²SCAN", "starting_structure": "a calculated one from the Alexandria database"}, "ground_state": {"method": "r²SCAN", "program": "dft", "energy_above_hull_meV_per_atom": 66, "magnetic_order": "none"}, "notes_on_the_results": {"notes": ["The mean ε₁ first rises through zero at 2.42 eV, but with an ε₂ of 3.2 that is too damped to count as a plasmon. With such a loss a zero counts only if its width is under a fifth of its energy, and this one's width is 0.56 eV. The lowest zero that is sharp, or has little loss, is the plasmon at 10.60 eV.", "Up to 8 eV, the mean ε₂ of the transitions between bands has local peaks of 9.0 at 3.1 eV and 5.2 at 4.9 eV. It is already over 1 at 0.3 eV, the lowest energy that is looked at, so no onset is given. A clear window, in which it stays under 1 just above the plasmon, is looked for only where the plasmon lies under 5 eV.", "Between 0.5 and 5 eV, a small sphere of it in water absorbs with its most prominent peak at 2.20 eV, where its cross-section for each volume is 60 μm² per μm³ and ε is −2.5 + 3.6i. The sphere's plasmon needs ε₁ near −3.5 and a small ε₂."]}, "run_times": {"this_property": ["r²SCAN single point with independent-particle optics (8 atoms, 7×7×7 k-mesh, 140 bands, k·p interpolation between the k-points): 51 s on 4 vCPUs (AMD EPYC)."]}}